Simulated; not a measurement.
{"formula": "Ti4CuAg", "space_group": "P4/mmm", "property": "Bader charges", "method": {"name": "r²SCAN, with Bader's analysis of the density", "program": "our DFT code", "known_error": "In our tests on over 100 crystals, our DFT code's and VASP's mean charges of an element differed by 0.01 e in the median, and by about 0.3 e at most, in perchlorates, where our DFT code's match a calculation with all the electrons."}, "notes": ["A Bader charge is not an oxidation state: in a salt it's usually smaller, and in an alloy it also counts how the atoms share the space.", "Our own script averages the atoms' charges, and gives any maximum of the density on a bond between two like atoms of a non-metal or metalloid to those atoms.", "Electrons between the atoms, as in an electride, count as an atom's unless the density has a maximum there."], "caution": "Some of these results are doubtful; see the notes after them.", "structure": {"cell": {"a": 2.934, "c": 11.245}, "sites": [["Ti", "2g", 0, 0, 0.3186], ["Ti", "2h", 0.5, 0.5, 0.152], ["Cu", "1a", 0, 0, 0], ["Ag", "1d", 0.5, 0.5, 0.5]], "relaxed_in": "r²SCAN", "starting_structure": "a calculated one from the Materials Project"}, "values": {"mean_charges_e": {"Ti": null, "Cu": -1.2, "Ag": -1.01}, "mean_basin_volumes_Å3": {"Ti": 13.6, "Cu": 18.1, "Ag": 21.9}, "electrons_outside_the_atoms_per_formula_unit": null}, "ground_state": {"method": "r²SCAN", "program": "our DFT code", "energy_above_hull_meV_per_atom": 0, "magnetic_order": "none"}, "notes_on_the_results": {"notes": ["The density has maxima away from the nuclei, whose 0.57 electrons per formula unit belong to no atom.", "Some are so faint that a small change of the density could remove them. Ti has +0.69 e with them and about +0.55 without, so its charge is not settled.", "The basins leave out 3% of the cell, where the density is under 0.001 electrons per bohr³ or belongs to no atom."]}, "run_times": {"this_property": ["Our DFT code, r²SCAN single point with Bader charges (6 atoms, 864 k-points): 31 s on 4 vCPUs (AMD EPYC)."]}}